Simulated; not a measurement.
{"formula": "Tl2InCl3", "space_group": "Cmcm", "property": "electric field gradients and quadrupole couplings", "method": {"name": "r²SCAN+rVV10", "program": "dft", "known_error": "In our tests on 74 crystals, 83 quadrupole couplings of various elements lay typically 10% from the measured ones, and within 25% four times in five, though small ones can be far off."}, "notes": ["The gradients are for atoms at rest. Vzz is the tensor's principal value of largest size. A coupling is the size of eQVzz/h, for the isotope's tabulated quadrupole moment Q (Stone, IAEA, INDC(NDS)-0833, 2021). A site's number counts its element's sites in the structure's order.", "Spin–orbit coupling is left out, which can move the gradients at and beside Tl and In. In our tests it moved some heavy elements' by next to nothing, and Bi's in Bi₂Se₃ by over half.", "We haven't compared a gradient at Tl with measurement, so the known error doesn't cover it.", "The remaining notes are on the crystal's structure and ground state.", "Without spin–orbit coupling, the gap in r²SCAN+rVV10 of a halide of Tl or Pb is typically about 10% too narrow.", "With spin–orbit coupling a gap in r²SCAN+rVV10 is usually too narrow, so it needn't be nearer the real one than the gap without."], "caution": "Some of these results are doubtful; see the notes after them.", "structure": {"cell": {"a": 18.396, "b": 6.506, "c": 6.087}, "sites": [["Tl", "8g", 0.1627, 0.2926, 0.25], ["In", "4c", 0, 0.7299, 0.25], ["Cl", "4c", 0, 0.1465, 0.25], ["Cl", "8g", 0.1676, 0.8202, 0.25]], "relaxed_in": "r²SCAN+rVV10", "starting_structure": "a calculated one from the Alexandria database"}, "values": {"sites": {"Tl": {"Vzz_1e21_V_per_m2": -2.49, "asymmetry": 0.84}, "In": {"Vzz_1e21_V_per_m2": -10.5, "asymmetry": 0.12, "isotope": "115In", "quadrupole_coupling_size_MHz": 196, "highest_NQR_line_MHz": 32.6}, "Cl1": {"Vzz_1e21_V_per_m2": 2.6, "asymmetry": 0.69, "Vzz_axis": "along b (towards a neighbouring In)", "isotope": "35Cl", "quadrupole_coupling_size_MHz": 5.13, "highest_NQR_line_MHz": 2.76}, "Cl2": {"Vzz_1e21_V_per_m2": 1.09, "asymmetry": 0.56, "Vzz_axis": "towards a neighbouring In", "isotope": "35Cl", "quadrupole_coupling_size_MHz": 2.15, "highest_NQR_line_MHz": 1.13}}}, "ground_state": {"method": "r²SCAN+rVV10", "program": "dft", "energy_above_hull_meV_per_atom": 48, "magnetic_order": "none"}, "notes_on_the_results": {"notes": ["By Löwdin's projections, Cl1's p orbital along the axis of Vzz holds 1.76 electrons, and the two across it 1.82 each on average; Cl2's p orbital along the axis of Vzz holds 1.80 electrons, and the two across it 1.81 each on average. These counts move charge from anions to cations, so they compare only between sites with like neighbours, and to about 0.03 electron. In our tests an imbalance of under 0.2 electron followed the gradient poorly.", "Where the asymmetry is near 1, Vzz's sign and axis say little.", "The remaining notes are on the crystal's structure and ground state.", "The crystal's relaxation moved far from the starting structure.", "Another structure of this formula, one from Alexandria in space group Cmc2_1, lies 20 meV per atom below the crystal."]}, "run_times": {"this_property": ["r²SCAN+rVV10 single point with electric field gradients (12 atoms, 120 k-points): 26 s on 4 vCPUs (Intel Xeon).", "r²SCAN+rVV10 single point (12 atoms, 120 k-points): 33 s on 4 vCPUs (Intel Xeon).", "Together these used 3.9 vCPU-minutes."]}}